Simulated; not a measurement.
{"formula": "ZrTiAu2Ge4", "space_group": "P4mm", "property": "Bader charges", "method": {"name": "r²SCAN, with Bader's analysis of the density", "program": "our DFT code", "known_error": "In our tests on over 100 crystals, our DFT code's and VASP's mean charges of an element differed by 0.01 e in the median, and by about 0.3 e at most, in perchlorates, where our DFT code's match a calculation with all the electrons."}, "notes": ["Sites are numbered by element in the order of the structure's list, and are given only where an element's atoms differ by 0.05 e or more.", "A Bader charge is not an oxidation state: in a salt it's usually smaller, and in an alloy it also counts how the atoms share the space.", "Our own script averages the atoms' charges, and gives any maximum of the density on a bond between two like atoms of a non-metal or metalloid to those atoms.", "Electrons between the atoms, as in an electride, count as an atom's unless the density has a maximum there.", "The values leave out spin–orbit coupling."], "structure": {"cell": {"a": 3.871, "c": 9.306}, "sites": [["Zr", "1a", 0, 0, 0], ["Ti", "1b", 0.5, 0.5, 0.4509], ["Au", "2c", 0.5, 0, 0.7174], ["Ge", "1a", 0, 0, 0.509], ["Ge", "1b", 0.5, 0.5, 0.9299], ["Ge", "2c", 0.5, 0, 0.2348]], "relaxed_in": "r²SCAN", "starting_structure": "a calculated one from the Open Quantum Materials Database"}, "values": {"mean_charges_e": {"Zr": 1.53, "Ti": 1.36, "Au": -0.5, "Ge": -0.47}, "charges_of_unlike_sites_e": {"Ge1": -0.32, "Ge2": -0.5, "Ge3": -0.53}, "mean_basin_volumes_Å3": {"Zr": 14.5, "Ti": 11.1, "Au": 18.9, "Ge": 19.0}}, "ground_state": {"method": "r²SCAN", "program": "our DFT code", "energy_above_hull_meV_per_atom": 113, "magnetic_order": "none"}, "run_times": {"this_property": ["Our DFT code, r²SCAN single point with Bader charges (8 atoms, 648 k-points): 34 s on 4 vCPUs (Intel Xeon)."]}}